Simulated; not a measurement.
{"formula": "Ni2PdGa3", "space_group": "P4/mmm", "property": "relaxed structure and formation energy", "method": {"name": "r²SCAN", "program": "dft", "known_error": "On alloys and other crystals with few anions or none in our tests, it missed measured formation enthalpies by 0.05 eV per atom and volumes by 1.5% on average. Its competing phases and elements may have used any of our builds. Put on one zero, their energies agreed within 0.13 meV per atom in nine of ten, but about one magnetic run in fifty ended in another state."}, "notes": ["A learned potential took the relaxation's first steps, and DFT finished it. No distortion of lower symmetry was looked for, except any that an order of spins or orbitals brings, so the crystal may be unstable against one.", "The hull is built from a list of measured and predicted phases of these elements, in the same method. Most of those were relaxed by a learned potential and then loosely by DFT, which in a few left the potential's cell as it was.", "In our tests the cohesive energies of 22 transition metals missed by 0.4 eV per atom on average, and a compound carries its elements' errors in proportion.", "The states at the Fermi level are averaged over about 0.1 eV.", "A label such as Ga1 counts that element's sites, in the structure's order.", "Our list of phases has no other structure of this formula, so none was compared."], "structure": {"cell": {"a": 2.905, "c": 9.08}, "sites": [["Ni", "2g", 0, 0, 0.343], ["Pd", "1a", 0, 0, 0], ["Ga", "1d", 0.5, 0.5, 0.5], ["Ga", "2h", 0.5, 0.5, 0.1865]], "relaxed_in": "r²SCAN", "before_relaxation": {"source": "a calculated one from the Alexandria database", "space_group": "P4/mmm", "cell": {"a": 2.978, "c": 9.003}, "sites": [["Ni", "2g", 0, 0, 0.3427], ["Pd", "1a", 0, 0, 0], ["Ga", "1d", 0.5, 0.5, 0.5], ["Ga", "2h", 0.5, 0.5, 0.1854]]}}, "values": {"formation_energy_eV_per_atom": -0.415, "energy_above_hull_meV_per_atom": 71, "cohesive_energy_eV_per_atom": 4.07, "band_gap_eV": 0.0, "states_at_fermi_level_per_eV_per_atom": 0.39, "unenhanced_sommerfeld_coefficient_mJ_per_K2_per_mol_of_atoms": 0.91, "density_g_per_cm3": 9.38, "volume_Å3_per_atom": 12.77, "magnetic_order": "none", "dimensions_of_bonding": 3, "is_polar": false, "nearest_neighbours_Å": {"Ni–Ga": 2.5, "Pd–Ga": 2.66}, "neighbours": {"Ni": "8 Ga at 2.50 Å and 5 Ni (1 at 2.85 and 4 at 2.90 Å)", "Pd": "8 Ga at 2.66 Å and 4 Pd at 2.90 Å", "Ga1": "8 Ni at 2.50 Å and 6 Ga (2 at 2.85 and 4 at 2.90 Å)", "Ga2": "4 Ni at 2.50 Å, 4 Pd at 2.66 Å and 5 Ga (1 at 2.85 and 4 at 2.90 Å)"}, "shortest_distances_of_other_pairs_Å": {"Ni–Pd": 3.11}, "lowest_mixture_of_other_formulas": [{"formula": "NiGa", "space_group": "P6/mmm", "share_of_atoms": 0.667, "formation_energy_eV_per_atom": -0.402, "structure_is_by_analogy": true}, {"formula": "PdGa", "space_group": "P2_13", "share_of_atoms": 0.333, "formation_energy_eV_per_atom": -0.656, "structure_is_from": "the Materials Project"}], "energy_above_that_mixture_meV_per_atom": 71}, "notes_on_the_results": {"notes": ["The formation energy is relative to ferromagnetic fcc Ni, fcc Pd (ferromagnetic in r²SCAN, unlike the real metal; the moments lower that metal by about 10 meV per Pd atom) and α-Ga.", "The NiGa in the mixture lies 41 meV per atom below a measured form, which is in space group Pm-3m (COD 1523760).", "No lower state came from starting with parallel or opposed spins."]}, "run_times": {"relaxation_and_ground_state": ["The learned potential PET-OMat, first guess at the structure, which DFT may not use (6 atoms): 10 s on 4 vCPUs (AMD EPYC).", "r²SCAN single point, 12 runs: from 8 s (6 atoms, 392 k-points, light settings) to 31 s (12 atoms, 200 k-points, spin-polarised, light settings) on 4 vCPUs (Intel Xeon), summing to 3.3 min.", "r²SCAN relaxation (6 atoms, 486 k-points, 7 steps): 15 s on 4 vCPUs (Intel Xeon).", "r²SCAN relaxation (6 atoms, 1,152 k-points, 5 steps): 9 s on 16 vCPUs (Intel Xeon).", "r²SCAN single point with band energies (6 atoms, 588 k-points, bands at 256 k-points): 21 s on 4 vCPUs (Intel Xeon).", "Together these used 19 vCPU-minutes."]}}